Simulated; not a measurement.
{"formula": "SrAuScSe3", "space_group": "P2_1/m", "property": "effective masses", "method": {"name": "r²SCAN without spin–orbit coupling or phonons, as the bare bands' conductivity masses, averaged over each edge's carriers at 300 K", "program": "The DFT code and BoltzTraP2 26.3.1", "known_error": "Our tests don't cover masses that fail their checks, or that are from a gap under 0.1 eV."}, "notes": ["Carrier masses, by BoltzTraP2 on the DFT code's bands in r²SCAN without spin–orbit coupling, whose gap is 0.05 eV. They are averaged over the carriers in all of a band edge's valleys at 300 K, with one relaxation time. The figures in these notes are only a guide, and aren't given as values."], "caution": "Some of these results are doubtful; see the notes after them.", "values": {"electron_mass_mₑ": null, "hole_mass_mₑ": null}, "structure": {"cell": {"a": 8.034, "b": 4.033, "c": 9.32, "beta": 105.9}, "sites": [["Sr", "2e", 0.2157, 0.25, 0.2563], ["Au", "2e", 0.1138, 0.25, 0.5823], ["Sc", "2e", 0.6787, 0.25, 0.166], ["Se", "2e", 0.0946, 0.25, 0.8595], ["Se", "2e", 0.5617, 0.25, 0.8623], ["Se", "2e", 0.6982, 0.25, 0.4644]], "relaxed_in": "r²SCAN", "starting_structure": "a calculated one from the Open Quantum Materials Database"}, "ground_state": {"method": "r²SCAN", "program": "dft", "energy_above_hull_meV_per_atom": 66, "magnetic_order": "none"}, "notes_on_the_results": {"notes": ["Electrons, whose edge lies at Γ: 0.12 mₑ along b, 0.29 at 6° from a and 1.67 at 6° from the normal to the ab plane, with a harmonic mean of 0.25. Their density-of-states mass, with all bands and valleys, is 0.29 mₑ. At the edge's own wavevector, the next band lies 0.66 eV higher. Among the states within 0.1 eV of the edge, that vertical distance falls to about 0.59 eV.", "Holes, whose edge lies at Γ: 0.14 mₑ along b, 1.09 at 7° from a and 3.61 at 7° from the normal to the ab plane, with a harmonic mean of 0.35. Their density-of-states mass, with all bands and valleys, is 0.66 mₑ. At the edge's own wavevector, the next band lies 0.80 eV lower. Among the states within 0.1 eV of the edge, that vertical distance falls to about 0.69 eV.", "With a gap under 0.1 eV the masses are unsure, since a slight error in the levels could close it, or change a light mass greatly.", "The remaining notes are on the crystal's structure and ground state.", "In r²SCAN, a gap as narrow as this crystal's is often half the real one, or less."]}, "run_times": {"this_property": ["r²SCAN single point with band energies, 6 runs (12 atoms, 160 k-points): from 15 s (bands at 55 k-points) to 30 s (bands at 252 k-points) on 16 vCPUs (AMD EPYC), summing to 2.1 min.", "BoltzTraP2, band interpolation and Boltzmann transport (12 atoms, 2 bands, 684 irreducible k-points): 28 s on 4 vCPUs (AMD EPYC).", "Together these used 36 vCPU-minutes."]}}